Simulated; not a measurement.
{"formula": "Li2PdAuCd4", "space_group": "P4/mmm", "property": "plasma frequency and Fermi velocity", "method": {"name": "r²SCAN", "program": "The DFT code and BoltzTraP2 26.3.1", "known_error": "In our tests on 28 metals, its plasma frequencies missed the measured ones by 13% in the median and were mostly too high, most of all in the magnets Fe and FeSn, at 1.7 and 2.6 times the measured."}, "notes": ["BoltzTraP2 interpolated the bands from 913 irreducible k-points. The sums over the Fermi surface are at 300 K, without spin–orbit coupling. The plasma frequency is Drude's, unscreened. All electrons are taken to have one mean free path λ, which isn't calculated. Correlations that make electrons heavier are left out."], "values": {"plasma_frequency_eV": 7.52, "rms_fermi_velocity_1e5_m_per_s": 11.5, "resistivity_times_mean_free_path_1e-16_ohm_m2": 10.3, "lowest_plasma_frequency_eV": 7.38, "highest_plasma_frequency_eV": 7.6, "resistivity_times_mean_free_path_along_best_axis_1e-16_ohm_m2": 10.0, "resistivity_times_mean_free_path_along_worst_axis_1e-16_ohm_m2": 10.9}, "structure": {"cell": {"a": 4.54, "c": 6.821}, "sites": [["Li", "1a", 0, 0, 0], ["Li", "1d", 0.5, 0.5, 0.5], ["Pd", "1b", 0, 0, 0.5], ["Au", "1c", 0.5, 0.5, 0], ["Cd", "4i", 0, 0.5, 0.258]], "relaxed_in": "r²SCAN", "starting_structure": "a calculated one from the Alexandria database"}, "ground_state": {"method": "r²SCAN", "program": "dft", "energy_above_hull_meV_per_atom": 0, "magnetic_order": "none"}, "notes_on_the_results": {"notes": ["The plasma frequency is 7.60 eV in the ab plane and 7.38 along c, with a root mean square of 7.52. On their own k-mesh, these sums have 0.29 states per eV and atom at the Fermi level.", "The resistivity times λ is 10.0 × 10⁻¹⁶ Ω m² in the ab plane and 10.9 along c, with a harmonic mean of 10.3."]}, "run_times": {"this_property": ["r²SCAN single point with band energies, 2 runs (8 atoms, 288 k-points): 8 s (bands at 63 k-points) and 10 s (bands at 144 k-points) on 4 vCPUs (AMD EPYC).", "r²SCAN single point with band energies, 5 runs (8 atoms, 288 k-points): from 8 s to 19 s (both of those: bands at 320 k-points) on 16 vCPUs, summing to 60 s.", "BoltzTraP2, band interpolation and Boltzmann transport, 4 runs (8 atoms, 6 bands): from 9 s (360 irreducible k-points) to 12 s (913 irreducible k-points) on 4 vCPUs (AMD EPYC), summing to 42 s.", "Together these used 20 vCPU-minutes."]}}